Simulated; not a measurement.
{"formula": "Gd2Zr2O7", "space_group": "P2_1/c", "property": "magnetic ground state among collinear orders", "method": {"name": "r²SCAN", "program": "dft", "known_error": "On compounds whose moments are Gd's in our tests, it told rightly whether a magnet has a net moment or is an antiferromagnet in 74 of 88, and gave a net moment to 14 of the 68 antiferromagnets. Its competing phases and elements may have used any of our builds. Put on one zero, their energies agreed within 0.13 meV per atom in nine of ten, but about one magnetic run in fifty ended in another state."}, "notes": ["The moments are spins alone, and a site's is that within a sphere whose radius is about 0.4 of its atom's shortest bond.", "A label such as Gd1 counts that element's sites, in the structure's order.", "The gap in r²SCAN is typically 20 to 30% too narrow, by our tests."], "caution": "Some of these results are doubtful; see the notes after them.", "values": {"magnetic_order": "ferrimagnetic", "kind_of_order_is_decided_in_this_method": false, "net_moment_μB_per_formula_unit": 0.0, "site_moments_μB": {"Gd1": 6.86, "Gd2": -6.85}, "list_of_orders": [{"order": "spins opposed in all of the Gd1–Gd2 pairs at 3.50 Å, all at 3.62 Å and all of the Gd2–Gd2 pairs at 6.08 Å", "energy_meV_per_magnetic_atom": -2.3}, {"order": "the ground state's order (spins opposed in all of the Gd1–Gd2 pairs at 3.50 Å, all at 3.62 Å and none of the Gd2–Gd2 pairs at 6.08 Å)", "energy_meV_per_magnetic_atom": -2.3}, {"order": "spins opposed in all of the Gd1–Gd2 pairs at 3.50 Å, half at 3.62 Å and none of the Gd2–Gd2 pairs at 6.08 Å", "energy_meV_per_magnetic_atom": -2.0}, {"order": "parallel spins", "energy_meV_per_magnetic_atom": 0}]}, "structure": {"cell": {"a": 7.233, "b": 6.779, "c": 12.784, "beta": 105.23}, "sites": [["Gd", "4e", 0.0299, 0.0926, 0.3591], ["Gd", "4e", 0.1796, 0.138, 0.1111], ["Zr", "4e", 0.307, 0.5888, 0.3884], ["Zr", "4e", 0.4414, 0.6084, 0.1066], ["O", "4e", 0.0654, 0.7366, 0.8286], ["O", "4e", 0.0872, 0.0854, 0.9212], ["O", "4e", 0.1812, 0.0518, 0.5425], ["O", "4e", 0.2976, 0.1406, 0.2951], ["O", "4e", 0.3107, 0.5959, 0.232], ["O", "4e", 0.4088, 0.5796, 0.5759], ["O", "4e", 0.453, 0.6592, 0.9394]], "relaxed_in": "r²SCAN", "starting_structure": "a calculated one from the Materials Project"}, "ground_state": {"method": "r²SCAN", "program": "dft", "energy_above_hull_meV_per_atom": 98}, "notes_on_the_results": {"notes": ["By their coarse meshes of k-points, the list's energies can be several meV off.", "The crystal's relaxation moved far from the starting structure.", "Another structure of this formula, one from the Materials Project in space group Fd-3m, lies 79 meV per atom below the crystal.", "The magnetic order is undecided, since the lowest states are too close to rank with confidence. One of them has a net moment of 3.5 μB per formula unit, and the values are for another. Its opposed Gd moments are equal, as in an antiferromagnet, and it counts as ferrimagnetic only because no symmetry relates their sites. Spins are opposed in all of the Gd1–Gd2 pairs at 3.50 Å and in all at 3.62 Å.", "This is the lowest state found from 58 collinear starts. The list's distances and energies, per Gd, are from rougher runs with fewer k-points, on the structure relaxed from parallel spins. With the full k-points, and relaxed only where that promised a gain, this state lies 2.3 meV per Gd below parallel spins. Relaxing this order promised next to no gain, so its structure is the one to which the parallel start relaxed. The list leaves out further states, from −2.0 up."]}}